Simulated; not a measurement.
{"formula": "CaCoP2O7", "space_group": "P2_1/c", "property": "magnetic ground state among collinear orders", "method": {"name": "r²SCAN+U (U = 2.3 eV on Co)", "program": "dft", "known_error": "On oxides and halides with a U in our tests, it told rightly whether a magnet has a net moment or is an antiferromagnet in 158 of 184, missed measured ordered moments by 0.3 μB on average, and gave an order to 10 of 11 that really have none. Its competing phases and elements may have used any of our builds. Put on one zero, their energies agreed within 0.13 meV per atom in nine of ten, but about one magnetic run in fifty ended in another state."}, "notes": ["The moments are spins alone, and a site's is that within a sphere whose radius is about 0.4 of its atom's shortest bond.", "In our tests on oxides, the gap in r²SCAN with a U missed measured ones by 0.5 eV on average, and was about as often too wide as too narrow."], "caution": "Some of these results are doubtful; see the notes after them.", "structure": {"cell": {"a": 5.192, "b": 8.115, "c": 13.513, "beta": 111.69}, "sites": [["Ca", "4e", 0.0147, 0.184, 0.227], ["Co", "4e", 0.2829, 0.6424, 0.6019], ["P", "4e", 0.33, 0.2093, 0.0227], ["P", "4e", 0.4261, 0.0239, 0.6706], ["O", "4e", 0.1136, 0.1952, 0.9108], ["O", "4e", 0.198, 0.041, 0.7146], ["O", "4e", 0.2462, 0.1083, 0.1021], ["O", "4e", 0.3108, 0.6171, 0.7643], ["O", "4e", 0.3143, 0.1007, 0.5529], ["O", "4e", 0.3724, 0.6711, 0.4659], ["O", "4e", 0.5027, 0.6528, 0.1577]], "relaxed_in": "r²SCAN+U (U = 2.3 eV on Co)", "starting_structure": "a guess, made by putting other elements into another crystal's structure, and relaxing or resizing it with learned potentials"}, "values": {"magnetic_order": "antiferromagnetic", "kind_of_order_is_decided_in_this_method": false, "net_moment_μB_per_formula_unit": 0.0, "site_moments_μB": {"Co": [2.58, -2.58]}, "list_of_orders": [{"order": "spins opposed in none of the Co–Co pairs at 3.95 Å, all at 4.75 Å and all at 5.56 Å", "energy_meV_per_magnetic_atom": -0.8}, {"order": "spins opposed in all of the Co–Co pairs at 3.95 Å, none at 4.75 Å and all at 5.56 Å", "energy_meV_per_magnetic_atom": -0.8}, {"order": "the ground state's order (spins opposed in all of the Co–Co pairs at 3.95 Å, all at 4.75 Å and all at 5.56 Å)", "energy_meV_per_magnetic_atom": -0.7}, {"order": "spins opposed in none of the Co–Co pairs at 3.95 Å, all at 4.75 Å and half at 5.56 Å", "energy_meV_per_magnetic_atom": -0.5}, {"order": "parallel spins", "energy_meV_per_magnetic_atom": 0}]}, "ground_state": {"method": "r²SCAN+U", "program": "dft", "energy_above_hull_meV_per_atom": 0}, "notes_on_the_results": {"notes": ["By their coarse meshes of k-points, the list's energies can be several meV off.", "The lowest orders that were compared lie within 1 meV per magnetic atom of each other, so in this method the crystal would order only below about 10 K, if at all, unless other pairs of spins couple more strongly.", "The magnetic order is undecided, since the lowest states are too close to rank with confidence. One of them has a net moment of 1.5 μB per formula unit, and the values are for another. Spins are opposed in all of the Co–Co pairs at 3.95 Å and in all at 4.75 Å. The spins form alternating (001) layers, 2.6 to 3.7 Å apart.", "This is the lowest state found from 15 collinear starts. The list's distances and energies, per Co, are from rougher runs with fewer k-points, on the structure relaxed from parallel spins. With the full k-points, and relaxed only where that promised a gain, this state lies 0.7 meV per Co below parallel spins. Relaxing this order promised next to no gain, so its structure is the one to which the parallel start relaxed. The order that is lowest in the list has no final run to set against this one, so the pattern of the opposed spins is in doubt. In the rougher runs, an opposed order at −0.3 meV per Co has a gap in r²SCAN+U that is 0.07 eV wider than parallel spins'. The list leaves out further states, from −0.5 up.", "The electrons with a U may settle in several states, and this is the lowest that a search found in this cell."]}}